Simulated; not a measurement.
{"formula": "Ni3N", "space_group": "P6_322", "property": "vacancy", "of": {"defect": "N vacancy", "charge": 0}, "method": {"name": "r²SCAN supercell, relaxed in a fixed cell", "program": "dft", "known_error": "In 25 pure metals the vacancy's energy was 0.3 eV from the measured one on average and up to 1.1 eV off; no alloy or metallic compound was checked, and of magnetic compounds only two oxides, whose O vacancies were 0.3 and 0.9 eV too high."}, "notes": ["It is in a supercell of 96 atoms that repeats every 10.1 Å."], "caution": "Some of these results are doubtful; see the notes after them.", "structure": {"cell": {"a": 4.574, "c": 4.238}, "sites": [["Ni", "6g", 0.329, 0, 0], ["N", "2c", "1/3", "2/3", 0.25]], "relaxed_in": "r²SCAN", "starting_structure": "a calculated one from the Materials Project"}, "values": {"formation_energy_with_its_atom_put_in_its_element_eV": 0.85, "the_same_with_no_atom_moved_eV": 1.06, "element_as": "N₂ molecules", "change_of_net_moment_muB": 0.0}, "ground_state": {"method": "r²SCAN", "program": "dft", "energy_above_hull_meV_per_atom": 31, "magnetic_order": "none"}, "notes_on_the_results": {"notes": ["Relaxing moves the nearest atoms: 6 Ni by 0.05 Å inwards on average.", "A learned potential (PET-OMat) gave DFT its first guess, and found no other low minimum by pushing the atoms around this vacancy.", "The crystal lies above a mixture that has elemental N, so N's chemical potential in it may be above the element's, which would raise the energy by as much."]}, "run_times": {"this_property": ["The learned potential PET-OMat, relaxations of a supercell with a vacancy (95 atoms, 1 defect position): 48 s on 16 vCPUs (AMD EPYC).", "r²SCAN relaxation in a fixed cell, 2 runs (3×3×3 k-mesh): 2.6 min (96 atoms, 4 steps) and 2.8 min (95 atoms, 5 steps) on 16 vCPUs (AMD EPYC).", "r²SCAN single point, 5 runs: from 45 s (8 atoms, 2,112 k-points) to 7.5 min (95 atoms, 3×3×3 k-mesh, spin-polarised) on 16 vCPUs (AMD EPYC), summing to 20 min.", "r²SCAN single point (8 atoms, 324 k-points): 9 s on 4 vCPUs (AMD EPYC).", "Together these used 6.9 vCPU-hours.", "Its runs, timed or not, include those on the perfect crystal, but not any shared ones behind its element's energy."]}}